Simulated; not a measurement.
{"formula": "NaNpMo2O8", "space_group": "I-4", "property": "band gap", "method": {"name": "HSE06, without phonons or spin–orbit coupling", "program": "dft", "known_error": "We have no test on such magnets, and in our tests on four magnetic dioxides of actinides HSE06 missed the measured gap by 0.3 eV on average."}, "notes": ["Whether the gap is direct is judged in the zone of the magnetic cell, which is twice as large as the crystal's primitive cell and folds its bands.", "Spin–orbit coupling, which is left out, splits a partly filled f shell, and may change this gap markedly.", "The remaining notes are on the crystal's structure and ground state.", "A partly filled 5f shell has several states in r²SCAN, and a calculation can end in one that is up to 0.1 eV per atom above the lowest, with another gap and another ranking of the magnetic orders.", "The ground state's moments on neptunium are the spins alone, without the orbital moments that spin–orbit coupling brings. The real moments on neptunium, and their order, may be quite different, or they may vanish.", "r²SCAN puts the filled 5f levels of neptunium too high and the empty ones too low, so the real gap may be much wider than r²SCAN's, as it was by 1.5 to 2 eV in our tests of three dioxides.", "r²SCAN can choose the wrong magnetic order, or give one to a crystal that really has none."], "caution": "The crystal's structure or ground state is in some doubt; see the notes after the results.", "values": {"band_gap_eV": 1.69, "gap_type": "indirect, but nearly direct", "least_direct_gap_eV": 1.7, "band_gap_with_spin_orbit_eV": null}, "structure": {"cell": {"a": 5.28, "c": 11.451}, "sites": [["Na", "2a", 0, 0, 0], ["Np", "2c", 0, 0.5, 0.25], ["Mo", "2b", 0, 0, 0.5], ["Mo", "2d", 0, 0.5, 0.75], ["O", "8g", 0.1446, 0.2384, 0.4126], ["O", "8g", 0.155, 0.7412, 0.832]], "relaxed_in": "r²SCAN", "starting_structure": "a calculated one from the Open Quantum Materials Database"}, "ground_state": {"method": "r²SCAN", "program": "dft", "energy_above_hull_meV_per_atom": 0, "band_gap_eV": 0.74, "band_gap_with_spin_orbit_eV": 0.54, "magnetic_order": "antiferromagnetic"}, "notes_on_the_results": {"notes": ["HSE06 with spin–orbit coupling isn't set up here for magnets. The change that the coupling makes in r²SCAN would leave a gap of 1.49 eV, but what it does to this partly filled shell there needn't hold in HSE06.", "The remaining notes are on the crystal's structure and ground state.", "In its magnetic order, a distortion strains the crystal by up to 0.4% and shifts atoms by up to 0.02 Å, which is averaged out in the structure that is given."]}, "run_times": {"this_property": ["HSE06 single point with band energies, 2 runs (24 atoms, 3×3×3 k-mesh, bands at 7 k-points, spin-polarised): 11 to 21 min each on 16 vCPUs (Intel Xeon).", "PBEsol+U single point, 2 runs (24 atoms, 8 k-points, spin-polarised): 13 to 59 s each on 4 vCPUs (Intel Xeon).", "PBEsol+U search for the lowest filling of the orbitals (24 atoms, 8 k-points, spin-polarised, light settings): 2.8 min on 4 vCPUs (Intel Xeon).", "Together these used 8.9 vCPU-hours."]}}